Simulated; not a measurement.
{"series": "On β-Si₃N₄(0001) with 6.0 F and 6.0 NH per nm², one Si atom takes 1 of an anionic ligand in exchange for the surface's halide", "what_changes": "the ligand", "about": "These values are gathered from the members' own records, and the series may have further members that aren't given here. A pair of members is compared in the methods that have both. The methods disagree on it if two put it in opposite orders, each by more than any stated margin, and it's otherwise too close to tell if one is within that margin. Signs are counted likewise. A percentage is null where the mean size is within the margin. Agreement between methods doesn't show that they're right.", "quantities": [{"quantity": "the energy to take up the last ligand from its acid, in eV", "methods_and_checks": ["A model of a step in thermal atomic layer etching. Materials and reagents are varied systematically, so this pair needn't be a known or workable etch. Each value is the energy of its equation's right side less the left, so a large positive one is a very unfavourable step. What isn't in square brackets is a gas. Each gas is the one written molecule, though some would condense or form dimers, as those of Al and Ga do strongly. Plane-wave PAW DFT, with no zero-point terms. Learned potentials proposed the structures, r²SCAN+rVV10 converged them, and any other method is a single point on those. RPBE has no dispersion term, so can put a state that dispersion binds, as it does a large adsorbed molecule, far too high. This sort missed our check against the temperatures at which chlorosilanes and TiCl₄ begin to etch fluoride powders, which tests only an order. Over 17 cases, the energy of an atom's whole removal from one flat face in r²SCAN+rVV10 put 28 of 38 like pairs (74%) in the measured order, where the mark was 75% and chance gives 50%. Those cases rest on seven slabs, and no other ligand or sort of surface was tested. With two or more ligands on the atom, one search alone can miss a far lower form. "], "members": [{"member": "Br", "note": "[surface] + HBr → [Si with 1 Br] + HF. Its own record lists a doubt.", "r²SCAN+rVV10": 0.73, "HSE06-D3(BJ)": 0.5, "rev-vdW-DF2": 0.66, "RPBE": 0.79, "ωB97M-V": 0.68}, {"member": "CF₃COO", "note": "[surface] + CF₃COOH → [Si with 1 CF₃COO] + HF. Its own record lists a doubt.", "r²SCAN+rVV10": 0.45, "HSE06-D3(BJ)": 0.38, "rev-vdW-DF2": 0.43, "RPBE": 0.81, "ωB97M-V": 0.37}, {"member": "CH₃", "note": "[surface] + CH₄ → [Si with 1 CH₃] + HF. Its own record lists a doubt.", "r²SCAN+rVV10": 1.79, "HSE06-D3(BJ)": 1.59, "rev-vdW-DF2": 1.64, "RPBE": 1.78, "ωB97M-V": 1.69}, {"member": "CH₃COO", "note": "[surface] + CH₃COOH → [Si with 1 CH₃COO] + HF. Its own record lists a doubt.", "r²SCAN+rVV10": 0.54, "HSE06-D3(BJ)": 0.45, "rev-vdW-DF2": 0.51, "RPBE": 0.85, "ωB97M-V": 0.46}, {"member": "Cl", "note": "[surface] + HCl → [Si with 1 Cl] + HF. Its own record lists a doubt.", "r²SCAN+rVV10": 0.66, "HSE06-D3(BJ)": 0.48, "rev-vdW-DF2": 0.59, "RPBE": 0.7, "ωB97M-V": 0.6}, {"member": "C₂H₅", "note": "[surface] + C₂H₆ → [Si with 1 C₂H₅] + HF. Its own record lists a doubt.", "r²SCAN+rVV10": 1.77, "HSE06-D3(BJ)": 1.56, "rev-vdW-DF2": 1.62, "RPBE": 1.92, "ωB97M-V": 1.65}, {"member": "H", "note": "[surface] + H₂ → [Si with 1 H] + HF. Its own record lists a doubt.", "r²SCAN+rVV10": 1.59, "HSE06-D3(BJ)": 1.37, "rev-vdW-DF2": 1.44, "RPBE": 1.26, "ωB97M-V": 1.49}, {"member": "HCOO", "note": "[surface] + HCOOH → [Si with 1 HCOO] + HF. Its own record lists a doubt.", "r²SCAN+rVV10": 0.65, "HSE06-D3(BJ)": 0.57, "rev-vdW-DF2": 0.64, "RPBE": 0.95, "ωB97M-V": 0.58}, {"member": "I", "note": "[surface] + HI → [Si with 1 I] + HF. Its own record lists a doubt.", "r²SCAN+rVV10": 0.89, "HSE06-D3(BJ)": 0.58, "rev-vdW-DF2": 0.8, "RPBE": 0.98, "ωB97M-V": 0.84}, {"member": "Me₂amd", "note": "[surface] + H(Me₂amd) → [Si with 1 Me₂amd] + HF. Me₂amd is N,N'-dimethylacetamidinate. Its own record lists a doubt.", "r²SCAN+rVV10": 1.06, "HSE06-D3(BJ)": 0.9, "rev-vdW-DF2": 1.0, "RPBE": 1.86, "ωB97M-V": 0.93}, {"member": "NH₂", "note": "[surface] + NH₃ → [Si with 1 NH₂] + HF. Its own record lists a doubt.", "r²SCAN+rVV10": 0.95, "HSE06-D3(BJ)": 0.82, "rev-vdW-DF2": 0.86, "RPBE": 1.0, "ωB97M-V": 0.87}, {"member": "NMe₂", "note": "[surface] + HNMe₂ → [Si with 1 NMe₂] + HF. NMe₂ is dimethylamide. Its own record lists a doubt.", "r²SCAN+rVV10": 0.99, "HSE06-D3(BJ)": 0.85, "rev-vdW-DF2": 0.92, "RPBE": 1.52, "ωB97M-V": 0.86}, {"member": "OCH₃", "note": "[surface] + CH₃OH → [Si with 1 OCH₃] + HF. Its own record lists a doubt.", "r²SCAN+rVV10": 0.4, "HSE06-D3(BJ)": 0.33, "rev-vdW-DF2": 0.36, "RPBE": 0.68, "ωB97M-V": 0.33}, {"member": "OH", "note": "[surface] + H₂O → [Si with 1 OH] + HF. Its own record lists a doubt.", "r²SCAN+rVV10": 0.42, "HSE06-D3(BJ)": 0.37, "rev-vdW-DF2": 0.39, "RPBE": 0.49, "ωB97M-V": 0.4}, {"member": "OiPr", "note": "[surface] + iPrOH → [Si with 1 OiPr] + HF. OiPr is isopropoxide. Its own record lists a doubt.", "r²SCAN+rVV10": 0.26, "HSE06-D3(BJ)": 0.14, "rev-vdW-DF2": 0.21, "RPBE": 0.68, "ωB97M-V": 0.16}, {"member": "SCH₃", "note": "[surface] + CH₃SH → [Si with 1 SCH₃] + HF. Its own record lists a doubt.", "r²SCAN+rVV10": 0.97, "HSE06-D3(BJ)": 0.73, "rev-vdW-DF2": 0.85, "RPBE": 1.17, "ωB97M-V": 0.91}, {"member": "acac", "note": "[surface] + Hacac → [Si with 1 acac] + HF. acac is acetylacetonate. Its own record lists a doubt.", "r²SCAN+rVV10": 0.61, "HSE06-D3(BJ)": 0.48, "rev-vdW-DF2": 0.62, "RPBE": 1.39, "ωB97M-V": 0.41}, {"member": "acnac", "note": "[surface] + Hacnac → [Si with 1 acnac] + HF. acnac is 4-iminopent-2-en-2-olate. Its own record lists a doubt.", "r²SCAN+rVV10": 0.69, "HSE06-D3(BJ)": 0.56, "rev-vdW-DF2": 0.7, "RPBE": 1.66, "ωB97M-V": 0.59}, {"member": "dmae", "note": "[surface] + Hdmae → [Si with 1 dmae] + HF. dmae is 2-dimethylaminoethoxide. Its own record lists a doubt.", "r²SCAN+rVV10": 0.13, "HSE06-D3(BJ)": 0.01, "rev-vdW-DF2": 0.1, "RPBE": 0.78, "ωB97M-V": 0.01}, {"member": "hfac", "note": "[surface] + Hhfac → [Si with 1 hfac] + HF. hfac is hexafluoroacetylacetonate. Its own record lists a doubt.", "r²SCAN+rVV10": 0.62, "HSE06-D3(BJ)": 0.63, "rev-vdW-DF2": 0.7, "RPBE": 1.64, "ωB97M-V": 0.47}, {"member": "tfac", "note": "[surface] + Htfac → [Si with 1 tfac] + HF. tfac is trifluoroacetylacetonate. Its own record lists a doubt.", "r²SCAN+rVV10": 0.57, "HSE06-D3(BJ)": 0.49, "rev-vdW-DF2": 0.6, "RPBE": 1.42, "ωB97M-V": 0.39}], "agreement": {"margin": 0.03, "all methods but RPBE": {"on_each_member's_sign": {"agree": 20, "disagree": 0, "too_close_to_tell": 1}, "on_each_pair's_order": {"agree": 174, "disagree": 11, "too_close_to_tell": 25}}, "all methods": {"on_each_member's_sign": {"agree": 20, "disagree": 0, "too_close_to_tell": 1}, "on_each_pair's_order": {"agree": 141, "disagree": 47, "too_close_to_tell": 22}}, "HSE06-D3(BJ) against r²SCAN+rVV10": {"on_each_member's_sign": {"agree": 20, "disagree": 0, "too_close_to_tell": 1}, "on_each_pair's_order": {"agree": 182, "disagree": 6, "too_close_to_tell": 22}, "mean_difference": -0.14, "mean_absolute_difference_as_percent_of_the_mean_size": 17.7, "mean_absolute_difference_in_changes_between_members_as_percent_of_their_mean_size": 17.5}, "rev-vdW-DF2 against r²SCAN+rVV10": {"on_each_member's_sign": {"agree": 21, "disagree": 0}, "on_each_pair's_order": {"agree": 191, "disagree": 3, "too_close_to_tell": 16}, "mean_difference": -0.0524, "mean_absolute_difference_as_percent_of_the_mean_size": 8.1, "mean_absolute_difference_in_changes_between_members_as_percent_of_their_mean_size": 14.0}, "ωB97M-V against r²SCAN+rVV10": {"on_each_member's_sign": {"agree": 20, "disagree": 0, "too_close_to_tell": 1}, "on_each_pair's_order": {"agree": 189, "disagree": 1, "too_close_to_tell": 20}, "mean_difference": -0.0976, "mean_absolute_difference_as_percent_of_the_mean_size": 12.2, "mean_absolute_difference_in_changes_between_members_as_percent_of_their_mean_size": 10.1}, "RPBE against r²SCAN+rVV10": {"on_each_member's_sign": {"agree": 21, "disagree": 0}, "on_each_pair's_order": {"agree": 151, "disagree": 39, "too_close_to_tell": 20}, "mean_difference": 0.361, "mean_absolute_difference_as_percent_of_the_mean_size": 49.4, "mean_absolute_difference_in_changes_between_members_as_percent_of_their_mean_size": 84.7}}}]}